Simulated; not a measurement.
{"formula": "K6Be4O(CO3)6", "space_group": "R-3", "property": "effective masses", "method": {"name": "r²SCAN without spin–orbit coupling or phonons, as the bare bands' conductivity masses, averaged over each edge's carriers at 300 K", "program": "The DFT code and BoltzTraP2 26.3.1", "known_error": "We have no test on bands as narrow as its holes', whose masses depend strongly on the functional, and whose real carriers often hop as small polarons, while in our tests the electrons' masses of 12 semiconductors were 8% off HSE06's."}, "notes": ["A carrier's mass is the harmonic mean over directions.", "The distance to the next band is the least at one k-point, among the states within 0.1 eV of the edge.", "A density-of-states mass gives the effective density of states at 300 K, and can lie under the conductivity mass where a band isn't parabolic.", "Values are capped at 50 mₑ. A heavier mass is only rough, and the interpolation's noise can make it far too light.", "Coordinates of k are in the reciprocal axes of the conventional cell.", "The remaining notes are on the crystal's structure and ground state.", "The gap in r²SCAN is typically 20 to 30% too narrow, by our tests."], "values": {"electron_mass_mₑ": 0.81, "electron_masses_by_direction_mₑ": {"in the ab plane": 0.84, "along c": 0.76}, "electron_density_of_states_mass_mₑ": 0.79, "effective_density_of_conduction_states_at_300_K_per_cm3": 1.8e+19, "conduction_bottom_at": "Γ", "distance_to_the_next_conduction_band_eV": 0.79, "hole_mass_mₑ": "over 50", "hole_masses_by_direction_mₑ": {"in the ab plane": "over 50", "along c": "over 50"}, "hole_density_of_states_mass_mₑ": 33, "effective_density_of_valence_states_at_300_K_per_cm3": 4.7e+21, "valence_top_at": "zone-boundary point k = (0.5, 0, 0.5)", "distance_to_the_next_valence_band_eV": 0.0}, "structure": {"cell": {"a": 14.208, "c": 16.963}, "sites": [["K", "18f", 0.0302, 0.4563, 0.1074], ["K", "18f", 0.0468, 0.4483, 0.6286], ["Be", "6c", 0, 0, 0.1561], ["Be", "18f", 0.0316, 0.1209, 0.2859], ["C", "18f", 0.0191, 0.8289, 0.8509], ["C", "18f", 0.0512, 0.2018, 0.6368], ["O", "6c", 0, 0, 0.2547], ["O", "18f", 0.0281, 0.1994, 0.2177], ["O", "18f", 0.0372, 0.7643, 0.8901], ["O", "18f", 0.0395, 0.8477, 0.3241], ["O", "18f", 0.0482, 0.9253, 0.8778], ["O", "18f", 0.0471, 0.8804, 0.6435], ["O", "18f", 0.0509, 0.4579, 0.2609]], "relaxed_in": "r²SCAN", "starting_structure": "a measured one from the Crystallography Open Database"}, "ground_state": {"method": "r²SCAN", "program": "dft", "energy_above_hull_meV_per_atom": 0, "magnetic_order": "none"}, "notes_on_the_results": {"notes": ["The valence band comes within 0.02 eV of its top at Γ too.", "Holes, whose edge lies at the zone-boundary point k = (0.5, 0, 0.5): 190 mₑ in the ab plane and 150 along c, with a harmonic mean of 180. Their band comes within 0.02 eV of that edge at Γ, where the gap counts as direct. Their density-of-states mass, with all bands and valleys, is 32.8 mₑ. At the edge's own wavevector, the next band lies 0.02 eV lower. Among the states within 0.1 eV of the edge, that vertical distance falls to zero."]}, "run_times": {"this_property": ["r²SCAN single point with band energies, 5 runs (70 atoms, 3×3×3 k-mesh): from 15 s (bands at 12 k-points) to 2.7 min (bands at 320 k-points) on 16 vCPUs (AMD EPYC), summing to 7.5 min.", "BoltzTraP2, band interpolation and Boltzmann transport (70 atoms, 13 bands, 188 irreducible k-points): 4 s on 4 vCPUs (AMD EPYC).", "Together these used 2.0 vCPU-hours."]}}